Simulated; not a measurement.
{"material": "amorphous C₅₈Si₁₆N₁₄H₁₂ at 2.920 g/cm³", "family": "covalent amorphous films", "design": {"base": "C", "second": "H", "second_percent": 12, "third": "N", "third_percent": 14, "fourth": "Si", "fourth_percent": 16, "packing": 98}, "nominal_atomic_percent": {"C": 58.0, "H": 12.0, "N": 14.0, "Si": 16.0}, "method": "One cell of this glass, which learned potentials quenched from the melt and DFT then relaxed. One cell's values scatter about the glass's. Springs hindered gas molecules from forming while it was hot, and where there is Si they also hinder any O from bonding to C or H. The density is an input. So fast a quench leaves far more dangling bonds than a real film has, and the composition may really crystallise or unmix. VASP then calculated the cells in r²SCAN+rVV10 at one k-point, without spin. A learned potential proposes how the ions follow a strain or a field, and directions in which it slides are pinned. That can leave one cell's modulus a fifth too high. The moduli are Voigt's averages, an upper bound. Neighbours are counted within 0.4 Å of the sum of their covalent radii but not across four-membered rings, and their means are over the atoms other than hydrogen. The mean bond length averages each kind of bond's median, and leaves out bonds to hydrogen. The formation energy is from the elements' crystals and molecules, with no correction. The electrons' responses are plain r²SCAN's. The spectrum is of independent electrons on a finer mesh, with the empty bands raised by HSE06's shift. The index is at 633 nm, from ε∞ in a finite field, with that spectrum's dispersion.", "check_against_measurements": {"summary": "Against measurements on deposited films, at their measured densities, this method's mean error, and its root-mean-square error in a change, were: Young's modulus 15% high and 31% (9 cases, and 4 with no value); index 31% high and 76% (10 cases, and 7 with no value); dielectric constant κ 4% low and 23% (13 cases, and 1 with no value). Over amorphous materials of all sorts, they were 1% high and 2% for 50 bond lengths, and 1% high and 13% for 53 coordination numbers. The index did no better than predicting no change. No formation energy or thermal conductivity was compared.", "properties": {"Young's modulus": {"bar": "missed, with an error in a change of 31%, against a bar of 22% and 143% for predicting no change", "least_change_taken_as_resolved": "37%"}, "dielectric constant κ": {"bar": "missed, with an error in a change of 23%, against a bar of 15% and 40% for predicting no change", "least_change_taken_as_resolved": "27%"}, "mean bond length": {"bar": "missed, with an error in a change of 2.7% among films, against a bar of 2% and 22% for predicting no change", "least_change_taken_as_resolved": "4%"}, "mean coordination number": {"bar": "missed, with an error in a change of 13% (15% among films), against a bar of 10% and 69% for predicting no change", "least_change_taken_as_resolved": "17%"}}, "failed": {"refractive index": "an error in a change of 76%, against a bar of 3.5% and 18% for predicting no change"}}, "atoms_in_the_cell": {"C": 64, "H": 13, "N": 15, "Si": 18}, "density_g_per_cm3": 2.92, "youngs_modulus_gpa": 370.241, "mean_coordination": 3.619, "mean_bond_length_angstrom": 1.635, "formation_energy_ev_per_atom": 0.121, "pressure_gpa": 7.346, "bulk_modulus_gpa": 233.241, "shear_modulus_gpa": 149.842, "hse06_gap_between_levels_at_gamma_ev": 0.597, "failures": ["It gave no response to a field. Its ε∞ was very uneven or far too large, as a level in the gap can make it, and is left out."], "structure_from_the_learned_potential": {"cubic_cell_side_angstrom": 9.478, "positions_angstrom": {"C": [[3.498, 3.3, 4.538], [4.47, 0.428, 0.913], [4.785, 1.884, 8.039], [7.784, 3.748, 5.541], [6.693, 4.048, 7.616], [4.908, 7.664, 9.01], [4.865, 5.311, 5.381], [3.829, 2.469, 1.917], [5.505, 2.377, 5.676], [3.115, 8.376, 2.286], [5.042, 2.985, 4.454], [7.351, 0.706, 1.502], [7.569, 5.842, 3.995], [4.395, 8.719, 3.106], [7.64, 4.649, 6.742], [8.294, 1.631, 1.295], [4.958, 4.122, 9.409], [4.636, 4.692, 1.2], [5.201, 0.087, 2.166], [5.251, 7.604, 3.721], [7.043, 2.525, 7.48], [3.389, 4.332, 3.385], [4.957, 6.32, 3.001], [4.602, 2.756, 9.217], [4.944, 9.198, 9.003], [6.955, 2.381, 5.958], [1.93, 0.457, 0.547], [5.077, 6.602, 6.122], [4.006, 0.518, 8.109], [2.961, 0.964, 3.951], [7.477, 7.488, 2.321], [4.485, 2.409, 6.686], [6.751, 7.84, 1.081], [4.374, 1.929, 0.8], [2.693, 2.088, 4.901], [2.453, 0.669, 8.599], [7.621, 6.029, 2.634], [6.408, 0.533, 2.556], [4.536, 5.258, 3.874], [7.193, 4.444, 4.289], [3.937, 3.837, 2.104], [5.614, 7.139, 0.749], [3.145, 1.665, 6.281], [6.812, 0.05, 3.89], [7.304, 9.145, 0.442], [6.408, 0.142, 8.65], [3.922, 9.475, 4.28], [8.896, 9.362, 9.21], [5.04, 6.067, 1.649], [5.658, 4.393, 4.448], [7.484, 7.103, 4.678], [3.595, 0.052, 6.698], [6.269, 1.633, 8.376], [6.785, 7.993, 3.671], [3.017, 0.205, 1.536], [9.022, 1.428, 0.006], [2.614, 8.343, 7.142], [4.311, 8.972, 5.51], [1.605, 9.015, 8.038], [5.793, 4.782, 8.398], [4.893, 7.699, 5.259], [2.965, 1.404, 2.544], [0.905, 8.732, 9.472], [7.591, 4.8, 2.023]], "H": [[3.266, 6.961, 4.844], [7.635, 4.56, 0.974], [1.974, 1.833, 2.478], [5.94, 0.21, 4.536], [6.45, 2.107, 9.344], [8.463, 7.962, 2.312], [5.341, 2.477, 3.534], [3.387, 7.613, 1.553], [2.162, 7.909, 6.268], [1.203, 0.446, 5.91], [0.799, 9.357, 7.398], [6.977, 7.049, 5.626], [8.76, 3.831, 9.045]], "N": [[7.547, 3.799, 2.988], [9.237, 1.807, 4.205], [0.533, 8.602, 3.943], [1.904, 3.283, 8.941], [0.232, 6.706, 6.228], [2.348, 6.675, 4.515], [1.131, 6.288, 2.137], [0.421, 2.586, 6.887], [0.207, 5.753, 8.791], [0.792, 3.358, 1.997], [8.382, 9.237, 6.162], [2.326, 4.966, 6.831], [0.814, 4.502, 4.502], [2.572, 6.159, 9.26], [7.503, 7.179, 7.818]], "Si": [[1.428, 5.72, 5.55], [5.896, 6.554, 7.825], [9.031, 7.909, 5.213], [8.653, 6.011, 7.417], [3.482, 7.023, 8.127], [8.823, 2.687, 2.64], [1.201, 0.684, 4.496], [8.707, 2.68, 8.173], [1.164, 2.234, 0.645], [3.733, 4.15, 6.196], [1.708, 4.907, 8.469], [7.827, 8.84, 7.758], [1.936, 2.151, 7.604], [1.073, 6.815, 0.436], [1.712, 7.552, 3.199], [7.841, 0.957, 5.075], [1.542, 4.7, 2.908], [0.063, 3.205, 5.32]]}}, "structure_relaxed_by_dft": {"cubic_cell_side_angstrom": 9.478, "positions_angstrom": {"C": [[3.489, 3.294, 4.527], [4.464, 0.413, 0.916], [4.797, 1.892, 8.045], [7.738, 3.747, 5.53], [6.702, 4.039, 7.63], [4.933, 7.66, 9.001], [4.838, 5.312, 5.398], [3.773, 2.465, 1.904], [5.487, 2.357, 5.653], [3.147, 8.351, 2.28], [5.026, 2.977, 4.442], [7.364, 0.697, 1.505], [7.562, 5.831, 3.991], [4.42, 8.695, 3.105], [7.614, 4.687, 6.728], [8.271, 1.653, 1.273], [4.962, 4.113, 9.426], [4.643, 4.682, 1.217], [5.208, 0.092, 2.17], [5.27, 7.587, 3.732], [7.047, 2.526, 7.469], [3.365, 4.33, 3.387], [4.959, 6.311, 3.015], [4.599, 2.756, 9.226], [4.954, 9.193, 9.009], [6.951, 2.41, 5.946], [1.934, 0.443, 0.541], [5.032, 6.577, 6.174], [4.018, 0.525, 8.118], [3.09, 0.971, 3.961], [7.479, 7.473, 2.323], [4.452, 2.411, 6.687], [6.777, 7.817, 1.067], [4.344, 1.92, 0.801], [2.694, 2.04, 4.889], [2.453, 0.672, 8.605], [7.615, 6.016, 2.627], [6.408, 0.54, 2.559], [4.498, 5.266, 3.889], [7.168, 4.431, 4.288], [3.911, 3.834, 2.105], [5.62, 7.138, 0.755], [3.157, 1.631, 6.288], [6.83, 0.036, 3.881], [7.327, 9.129, 0.45], [6.419, 0.154, 8.67], [3.981, 9.468, 4.277], [8.898, 9.356, 9.224], [5.054, 6.053, 1.658], [5.639, 4.423, 4.464], [7.5, 7.104, 4.668], [3.598, 0.07, 6.705], [6.283, 1.639, 8.38], [6.789, 7.987, 3.678], [3.029, 0.178, 1.533], [9.031, 1.414, 0.019], [2.607, 8.377, 7.109], [4.344, 8.956, 5.53], [1.605, 9.034, 8.025], [5.806, 4.758, 8.412], [4.896, 7.693, 5.287], [2.953, 1.365, 2.554], [0.905, 8.735, 9.472], [7.541, 4.8, 2.001]], "H": [[3.239, 6.952, 4.847], [7.566, 4.55, 0.95], [1.924, 1.735, 2.536], [5.98, 0.241, 4.557], [6.481, 2.113, 9.346], [8.47, 7.942, 2.32], [5.39, 2.534, 3.504], [3.417, 7.575, 1.558], [2.143, 7.953, 6.232], [1.169, 0.464, 5.928], [0.787, 9.381, 7.396], [7.021, 7.044, 5.636], [8.748, 3.834, 9.068]], "N": [[7.497, 3.776, 2.987], [9.219, 1.827, 4.186], [0.575, 8.647, 3.943], [1.903, 3.287, 8.917], [0.236, 6.727, 6.237], [2.331, 6.665, 4.508], [1.134, 6.294, 2.132], [0.403, 2.568, 6.876], [0.208, 5.744, 8.803], [0.781, 3.365, 1.99], [8.386, 9.256, 6.145], [2.306, 4.959, 6.815], [0.772, 4.513, 4.503], [2.587, 6.179, 9.22], [7.539, 7.206, 7.822]], "Si": [[1.408, 5.723, 5.55], [5.955, 6.544, 7.815], [9.045, 7.933, 5.209], [8.655, 6.001, 7.425], [3.506, 7.036, 8.07], [8.798, 2.707, 2.631], [1.217, 0.757, 4.525], [8.71, 2.679, 8.185], [1.186, 2.249, 0.643], [3.714, 4.129, 6.193], [1.719, 4.915, 8.46], [7.844, 8.866, 7.745], [1.93, 2.149, 7.593], [1.088, 6.815, 0.429], [1.722, 7.564, 3.192], [7.834, 0.976, 5.063], [1.523, 4.708, 2.911], [0.014, 3.218, 5.324]]}}, "run_times": ["melt and quenches on learned NEPs in LAMMPS, and an anneal on PET-MAD-S 1.6, 6 runs (107 to 110 atoms): 4,668 to 5,433 s each on 4 vCPUs (AMD EPYC, Intel Xeon).", "r²SCAN+rVV10 relaxation in VASP, 5 runs (107 to 110 atoms): 325 to 360 s each on 16 vCPUs (AMD EPYC, Intel Xeon).", "r²SCAN response to a field in VASP, with no result, 2 runs: 38 to 3,162 s each on 16 vCPUs (AMD EPYC).", "r²SCAN+rVV10 elastic constants in VASP, 5 runs (107 to 110 atoms): 350 to 865 s each on 16 vCPUs (AMD EPYC, Intel Xeon).", "HSE06 levels in VASP, 4 runs (107 to 110 atoms): 60 to 371 s each on 16 vCPUs (Intel Xeon).", "r²SCAN optical spectrum in VASP, 4 runs (107 to 110 atoms): 185 to 371 s each on 16 vCPUs (AMD EPYC).", "r²SCAN response to a field in VASP, 2 runs (107 to 110 atoms): 920 to 1,318 s each on 16 vCPUs (AMD EPYC).", "r²SCAN+rVV10 force constants in VASP, with no result: 316 s on 16 vCPUs (AMD EPYC).", "r²SCAN+rVV10 force constants in VASP (110 atoms): 596 s on 16 vCPUs (AMD EPYC)."]}